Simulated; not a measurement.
{"formula": "Ag2ScAlO4", "space_group": "P-3m1", "property": "band gap", "method": {"name": "HSE06, without phonons or spin–orbit coupling, but for the values that name the coupling", "program": "dft", "known_error": "In our tests on 80 compounds of Cu or Ag, HSE06 missed the measured gap by 0.35 eV on average, and was usually too narrow."}, "structure": {"cell": {"a": 3.038, "c": 12.392}, "sites": [["Ag", "2d", "1/3", "2/3", 0.2564], ["Sc", "1a", 0, 0, 0], ["Al", "1b", 0, 0, 0.5], ["O", "2d", "1/3", "2/3", 0.0883], ["O", "2d", "1/3", "2/3", 0.4262]], "relaxed_in": "r²SCAN", "starting_structure": "a calculated one from the Open Quantum Materials Database"}, "values": {"band_gap_eV": 2.96, "gap_type": "indirect", "valence_top_at": "L", "conduction_bottom_at": "Γ", "least_direct_gap_eV": 3.91, "least_direct_gap_at": "Γ", "band_gap_with_spin_orbit_eV": 2.95}, "ground_state": {"method": "r²SCAN", "program": "dft", "energy_above_hull_meV_per_atom": 67, "band_gap_eV": 2.0, "magnetic_order": "none"}, "notes_on_the_results": {"notes": ["The gap with spin–orbit coupling is HSE06's, less the 0.01 eV that the coupling takes from the gap in r²SCAN on this structure."]}, "run_times": {"this_property": ["HSE06 single point with band energies (8 atoms, 128 k-points, bands at 3 k-points): 14 s on 16 vCPUs (AMD EPYC).", "r²SCAN+SOC single point with band energies (8 atoms, 128 k-points, with a search for the band edges over many further k-points): 7 s on 16 vCPUs (AMD EPYC).", "Together these used 5.6 vCPU-minutes.", "Of these, the runs added for a study of the band edges with spin–orbit coupling (methods run: r²SCAN+SOC) used 1.9 vCPU-minutes.", "A calculation may also rest on runs that weren't added for it."]}}